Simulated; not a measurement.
{"formula": "Ba2Ta2TeO10", "space_group": "Pbca", "property": "refractive index and optical absorption", "method": {"name": "r²SCAN by independent particles, moved to HSE06's gap, without excitons, local fields, phonons or spin–orbit coupling", "program": "dft", "known_error": "In our tests on 54 crystals with direct gaps over 1.2 eV, it missed the refractive index measured below the gap by 3% on average, while Abbe numbers were about a quarter too high, and absorption near the edge was often only half the measured."}, "notes": ["If p, d or f levels of Te form a band edge, spin–orbit coupling mixes them, which can brighten a weak or forbidden transition, though not one that parity forbids, and can shrink the spread between polarisations.", "The onsets share the error of HSE06's gap. In our tests on 35 oxides of early transition metals to which it gave over 4 eV, HSE06's gap was always wider than the measured one, mostly an edge of absorption, by 1.0 eV on average.", "The remaining notes are on the crystal's structure and ground state.", "In a wide-gap oxide of Ti, V, Nb, Ta, Mo or W, the gap in r²SCAN is typically 0 to 15% below the measured edge of absorption, by our tests."], "values": {"refractive_index_at_long_wavelengths": 1.91, "electronic_permittivity": 3.65, "refractive_index_at_589_nm": 1.94, "refractive_index_at_589_nm_by_polarisation": {"along a": 1.96, "along b": 1.96, "along c": 1.91}, "birefringence_at_long_wavelengths": 0.041, "birefringence_at_589_nm": 0.043, "abbe_number": 41, "onset_of_direct_absorption_at_1_per_μm_eV": 5.35, "onset_above_band_gap_eV": 0.32, "onset_of_direct_absorption_at_10_per_μm_eV": 5.64, "direct_absorption_at_589_nm_per_μm": 0, "efficiency_of_an_ideal_solar_cell_0.5_μm_thick_by_direct_absorption_percent": 0.0}, "structure": {"cell": {"a": 7.225, "b": 12.56, "c": 9.973}, "sites": [["Ba", "8c", 0.0132, 0.1424, 0.3899], ["Ta", "8c", 0.2031, 0.1042, 0.7546], ["Te", "4a", 0, 0, 0], ["O", "8c", 0.0552, 0.5829, 0.8305], ["O", "8c", 0.081, 0.1376, 0.9318], ["O", "8c", 0.122, 0.5541, 0.3461], ["O", "8c", 0.2199, 0.2421, 0.7045], ["O", "8c", 0.2327, 0.5151, 0.595]], "relaxed_in": "r²SCAN", "starting_structure": "a guess, made by putting other elements into another crystal's structure, and relaxing or resizing it with learned potentials"}, "ground_state": {"method": "r²SCAN", "program": "dft", "energy_above_hull_meV_per_atom": 0, "magnetic_order": "none"}, "notes_on_the_results": {"notes": ["Every transition is moved up by 1.06 eV, which makes the least direct gap 5.05 eV, as in HSE06. The band gap in HSE06 is 5.03 eV, and without phonons nothing is absorbed between the two.", "The transition across r²SCAN's least direct gap, at Γ, is weak: its Kane energy 2|p|²/m is 0.01 eV, as a mean over polarisations (0.00 along a, 0.00 along b and 0.04 along c). The first transition at that point whose mean Kane energy is 1 eV or more lies 0.42 eV higher.", "Direct absorption that is under 1 per μm, but can still matter in a thick piece, begins at the least direct gap of 5.05 eV.", "Some polarisation reaches 1 per μm at 5.22 eV, and at 5.38 eV all of them do, a spread of 0.16 eV. By axis, it is first reached at 5.37 eV along a, 5.38 eV along b and 5.22 eV along c.", "Up to 12 eV, the mean ε₂, smoothed by 0.1 eV, has peaks of 4.9 at 7.8 eV and 4.7 at 10.3 eV."]}, "run_times": {"this_property": ["HSE06 single point with band energies (60 atoms, 8 k-points, bands at 5 k-points): 47 s on 32 vCPUs (AMD EPYC).", "r²SCAN single point with independent-particle optics (60 atoms, 24 k-points, 512 bands, k·p interpolation between the k-points): 2.2 min on 16 vCPUs (AMD EPYC).", "r²SCAN single point with independent-particle optics (60 atoms, 24 k-points, 1 k-point for the optics, 186 empty bands): 54 s on 16 vCPUs (AMD EPYC).", "Together these used 75 vCPU-minutes."]}}